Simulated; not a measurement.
{"formula": "Zr2PtSi2", "space_group": "Immm", "property": "relaxed structure and formation energy", "method": {"name": "r²SCAN", "program": "dft", "known_error": "On alloys and other crystals with few anions or none in our tests, it missed measured formation enthalpies by 0.05 eV per atom and volumes by 1.5% on average. Its competing phases and elements may have used any of our builds. Put on one zero, their energies agreed within 0.13 meV per atom in nine of ten, but about one magnetic run in fifty ended in another state."}, "notes": ["A learned potential took the relaxation's first steps, and DFT finished it. No distortion of lower symmetry was looked for, except any that an order of spins or orbitals brings, so the crystal may be unstable against one.", "The values with spin–orbit coupling rest on a further run, with no atom moved. All the others leave it out.", "The hull is built from a list of measured and predicted phases of these elements, in the same method. Most of those were relaxed by a learned potential and then loosely by DFT, which in a few left the potential's cell as it was.", "In our tests the cohesive energies of 22 transition metals missed by 0.4 eV per atom on average, and a compound carries its elements' errors in proportion.", "The states at the Fermi level are averaged over about 0.1 eV.", "The formation energy is relative to ω-Zr (lower in r²SCAN than its usual form), fcc Pt and diamond Si.", "Our list of phases has no other structure of this formula, so none was compared."], "values": {"formation_energy_eV_per_atom": -1.1, "energy_above_hull_meV_per_atom": 34, "cohesive_energy_eV_per_atom": 6.38, "band_gap_eV": 0.0, "states_at_fermi_level_per_eV_per_atom": 0.48, "unenhanced_sommerfeld_coefficient_mJ_per_K2_per_mol_of_atoms": 1.13, "density_g_per_cm3": 8.51, "volume_Å3_per_atom": 16.92, "magnetic_order": "none", "formation_energy_with_spin_orbit_eV_per_atom": -1.096, "band_gap_with_spin_orbit_eV": 0.0, "states_at_fermi_level_with_spin_orbit_per_eV_per_atom": 0.48, "dimensions_of_bonding": 3, "is_polar": false, "nearest_neighbours_Å": {"Si–Si": 2.36, "Pt–Si": 2.43, "Zr–Si": 2.8}, "neighbours": {"Zr": "6 Si (4 at 2.80 and 2 at 2.88 Å), 4 Pt (2 at 3.09 and 2 at 3.18 Å) and 7 Zr (5 at 3.38 and 2 at 3.80 Å)", "Pt": "4 Si at 2.43 Å and 8 Zr (4 at 3.09 and 4 at 3.18 Å) [icosahedron]", "Si": "1 Si at 2.36 Å, 2 Pt at 2.43 Å and 6 Zr (4 at 2.80 and 2 at 2.88 Å)"}, "shortest_distances_of_other_pairs_Å": {"Pt–Pt": 3.8}, "lowest_mixture_of_other_formulas": [{"formula": "ZrPtSi", "space_group": "Pnma", "share_of_atoms": 0.6, "formation_energy_eV_per_atom": -1.236, "structure_is_from": "the Materials Project"}, {"formula": "ZrSi", "space_group": "Cmcm", "share_of_atoms": 0.4, "formation_energy_eV_per_atom": -0.98, "structure_is_from": "the Materials Project"}], "energy_above_that_mixture_meV_per_atom": 34}, "structure": {"cell": {"a": 3.797, "b": 5.392, "c": 8.268}, "sites": [["Zr", "4i", 0, 0, 0.2956], ["Pt", "2b", 0, 0.5, 0.5], ["Si", "4g", 0, 0.2812, 0]], "relaxed_in": "r²SCAN", "before_relaxation": {"source": "a calculated one from the Alexandria database", "space_group": "Immm", "cell": {"a": 3.825, "b": 5.408, "c": 8.28}, "sites": [["Zr", "4i", 0, 0, 0.2956], ["Pt", "2b", 0, 0.5, 0.5], ["Si", "4g", 0, 0.2813, 0]]}}, "notes_on_the_results": {"notes": ["The relaxed crystal is itself among the listed phases, one from Alexandria.", "No lower state came from starting with parallel or opposed spins."]}, "run_times": {"relaxation_and_ground_state": ["The learned potential PET-MAD, first guess at the structure, which DFT may not use (5 atoms): 15 s on 4 vCPUs (Intel Xeon).", "r²SCAN single point, 12 runs: from 4 s (5 atoms, 128 k-points, spin-polarised) to 58 s (10 atoms, 288 k-points, spin-polarised, light settings) on 4 vCPUs, summing to 3.7 min.", "r²SCAN relaxation (5 atoms, 576 k-points, 5 steps): 8 s on 16 vCPUs (AMD EPYC).", "r²SCAN single point with band energies (5 atoms, 576 k-points, bands at 372 k-points): 13 s on 4 vCPUs (AMD EPYC).", "r²SCAN single point with density of states (5 atoms, 288 k-points, 2,304-point k-mesh for the density of states): 7 s on 4 vCPUs (Intel Xeon 6975P-C).", "r²SCAN+SOC single point with density of states (5 atoms, 288 k-points, 2,304-point k-mesh for the density of states): 23 s on 16 vCPUs (Intel Xeon).", "Together these used 25 vCPU-minutes."]}}